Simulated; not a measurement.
{"formula": "Ba2AmRuO6", "space_group": "Fm-3m", "property": "magnetic ground state among collinear orders", "method": {"name": "r²SCAN", "program": "dft", "known_error": "On compounds of Ce, Yb and the actinides in our tests, it told rightly whether a magnet has a net moment or is an antiferromagnet in 29 of 41, and gave moments to 30 of 43 that have no magnetic order."}, "notes": ["The moments are spins alone, and a site's is that within a sphere whose radius is about 0.4 of its atom's shortest bond. That holds only a third to three quarters of a 4d or 5d ion's spin.", "The values with spin–orbit coupling rest on a further run, with no atom moved and the spins started along c. All the others leave it out.", "The polarisation is averaged over about 0.1 eV.", "Nearly all the compounds of Am from which the hull is built are copies of like elements' compounds, so a missing competing phase is likelier than usual.", "A partly filled 5f shell has several states in r²SCAN, and a calculation can end in one that is up to 0.1 eV per atom above the lowest, with another gap and another ranking of the magnetic orders. In our tests against measurement, r²SCAN bound trivalent americium too weakly, by about 0.8 eV for each Am atom, and tetravalent by 0.4. So it can make americium divalent where it really isn't.", "The moments on americium are the spins alone, without the orbital moment. In trivalent americium, the usual kind, the orbital moment cancels the spin, so americium may really have no moment.", "Without a U, r²SCAN can turn an insulating oxide or halide with moments into a metal.", "The magnetic orders were compared without spin–orbit coupling, which is strong on Ru, and can change which is lowest.", "r²SCAN can give a metal moments that are too large, or that the real one lacks, and can choose the wrong order."], "caution": "Some of these results are doubtful; see the notes after them.", "values": {"magnetic_order": "ferrimagnetic", "kind_of_order_is_decided_in_this_method": true, "net_moment_μB_per_formula_unit": 3.0, "magnetisation_T": 0.23, "site_moments_μB": {"Am": 4.85, "Ru": -1.33, "O": -0.12}, "spin_polarisation_at_fermi_level_percent": 100, "whole_band_gap_of_the_insulating_spin_eV": 2.86, "with_spin_orbit": {"sizes_of_spin_moments_μB": {"Am": 4.59, "Ru": 1.26}, "net_spin_moment_μB_per_formula_unit": 2.85}, "without_it_on_the_same_k_points": {"sizes_of_spin_moments_μB": {"Am": 4.85, "Ru": 1.33}, "net_spin_moment_μB_per_formula_unit": 3.0}, "list_of_orders": [{"order": "the ground state's order (spins opposed in all of the Am–Ru pairs at 4.16 Å and all at 4.23 Å) with another filling of the orbitals", "energy_meV_per_magnetic_atom": -25}, {"order": "the ground state's order (spins opposed in all of the Am–Ru pairs at 4.16 Å and all at 4.23 Å)", "energy_meV_per_magnetic_atom": 0}, {"order": "spins opposed in all of the Am–Ru pairs at 4.16 Å and half at 4.23 Å", "energy_meV_per_magnetic_atom": 54}, {"order": "spins opposed in none of the Am–Ru pairs at 4.16 Å and all at 4.23 Å", "energy_meV_per_magnetic_atom": 82}]}, "structure": {"cell": {"a": 8.412}, "sites": [["Ba", "8c", 0.25, 0.25, 0.25], ["Am", "4a", 0, 0, 0], ["Ru", "4b", 0.5, 0.5, 0.5], ["O", "24e", 0.2651, 0, 0]], "relaxed_in": "r²SCAN", "starting_structure": "a guess, made by putting other elements into another crystal's structure, with its cell estimated from like compounds, by learned potentials and a fit to DFT's volumes"}, "ground_state": {"method": "r²SCAN", "program": "dft", "energy_above_hull_meV_per_atom": 0}, "notes_on_the_results": {"notes": ["By their coarse meshes of k-points, the list's energies can be several meV off.", "The crystal's relaxation began in space group R-3 with 10 atoms in the primitive cell, and ended within 0.03 Å of the higher symmetry of space group Fm-3m.", "Spins are opposed in all of the Am–Ru pairs at 4.21 Å and in none of the Am–Am pairs at 5.95 Å. The pairs that O bridges at over 140° are Am–O–Ru at 4.21 Å (180°), all opposed.", "This is the lowest state found from 17 collinear starts. The list's distances and energies, per Am or Ru atom, are from rougher runs with fewer k-points, on one structure close to the final one. The lowest of them had no final run. Some spins of a parallel start turned over by themselves, so there is no relaxed parallel state to compare with. The list leaves out further states, from +133 up.", "The starting structure's symmetry leaves electrons in a partly filled degenerate level, so strains that split it were tried too, and led to this state.", "The state that parallel spins led to gains 21 meV per Am or Ru atom on leaving the crystal's symmetry, under which the electrons share a degenerate level's orbitals equally. That comes from filling some of those orbitals rather than others, together with the distortion, and mostly from the filling if the atoms hardly move.", "A distortion to a lower symmetry strains the crystal by up to 1.1% and shifts atoms by up to 0.01 Å, which is averaged out in the structure that is given. Before that averaging, Am has 6 O (2 at 2.20 and 4 at 2.25 Å).", "It is a half-metal, with its gap in the minority spin. r²SCAN puts the filled 5f levels of americium too high and the empty ones too low, which can close a gap, and then makes its magnetic order and spin polarisation unreliable.", "Spin–orbit coupling takes the ground state's density of states at the Fermi level from 0.19 to 0.50 per eV per atom. So large a change may come from a sharp peak, and is then unreliable."]}}